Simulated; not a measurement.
{"formula": "C10H14B2Cl4N2O4Pt", "space_group": "P-1", "property": "refractive index and optical absorption", "method": {"name": "r²SCAN+rVV10 by independent particles, moved to HSE06's gap, without excitons, local fields, phonons or spin–orbit coupling", "program": "dft", "known_error": "In our tests on three crystals of molecules or rare-gas atoms the refractive index was 6 to 9% too high, partly because their relaxed cells are denser than the measured ones."}, "notes": ["If p, d or f levels of Pt form a band edge, spin–orbit coupling mixes them, which can brighten a weak or forbidden transition, though not one that parity forbids, and can shrink the spread between polarisations.", "If this gap lies between the filled and the empty d levels of Pt, excitations within that shell can absorb light far below it.", "The onsets rest on HSE06's gap, which is too narrow in such crystals, and leave out excitons, which lower a real edge and so take back much of that error, or reverse it. In our two tests, that gap lay 0.3 and 0.4 eV above the measured edge of absorption.", "Coordinates of k are in the reciprocal axes of the conventional cell.", "The remaining notes are on the crystal's structure and ground state.", "In a crystal of molecules, the gap in r²SCAN+rVV10 was typically 35 to 45% narrower than by G₀W₀ in our tests.", "With spin–orbit coupling a gap in r²SCAN+rVV10 is usually too narrow, so it needn't be nearer the real one than the gap without."], "caution": "Some of these results are doubtful; see the notes after them.", "structure": {"cell": {"a": 6.846, "b": 7.847, "c": 8.264, "alpha": 70.7, "beta": 78.78, "gamma": 81.93}, "sites": [["N", "2i", 0.4266, 0.8, 0.3702], ["H", "2i", 0.0755, 0.6223, 0.1657], ["H", "2i", 0.1626, 0.6765, 0.4458], ["H", "2i", 0.1581, 0.3079, 0.039], ["H", "2i", 0.2086, 0.2295, 0.4064], ["H", "2i", 0.3067, 0.0798, 0.7027], ["H", "2i", 0.3912, 0.8579, 0.247], ["H", "2i", 0.4445, 0.4298, 0.1773], ["Pt", "1a", 0, 0, 0], ["B", "2i", 0.1854, 0.4784, 0.7963], ["C", "2i", 0.297, 0.6913, 0.4891], ["C", "2i", 0.3376, 0.6054, 0.656], ["C", "2i", 0.3493, 0.2527, 0.4333], ["C", "2i", 0.3995, 0.1696, 0.5966], ["C", "2i", 0.4815, 0.3646, 0.3067], ["O", "2i", 0.0158, 0.4567, 0.7448], ["O", "2i", 0.2404, 0.3999, 0.9552], ["Cl", "2i", 0.0302, 0.0698, 0.244], ["Cl", "2i", 0.3045, 0.8307, 0.0112]], "relaxed_in": "r²SCAN+rVV10", "starting_structure": "a measured one from the Crystallography Open Database"}, "values": {"refractive_index_at_long_wavelengths": 1.78, "electronic_permittivity": 3.18, "refractive_index_at_589_nm": 1.82, "refractive_index_at_589_nm_by_polarisation": {"at 24° from b": 1.68, "at 45° from a": 1.87, "at 34° from c": 1.91}, "birefringence_at_long_wavelengths": 0.211, "birefringence_at_589_nm": 0.228, "abbe_number": 27, "onset_of_direct_absorption_at_1_per_μm_eV": 3.69, "onset_above_band_gap_eV": 0.13, "onset_of_direct_absorption_at_10_per_μm_eV": 4.98, "direct_absorption_at_589_nm_per_μm": 0, "efficiency_of_an_ideal_solar_cell_0.5_μm_thick_by_direct_absorption_percent": 0.6}, "ground_state": {"method": "r²SCAN+rVV10", "program": "dft", "energy_above_hull_meV_per_atom": 191, "magnetic_order": "none"}, "notes_on_the_results": {"notes": ["Every transition is moved up by 1.13 eV, which makes the least direct gap 3.57 eV, as in HSE06. That is also its band gap, to within 0.02 eV.", "The transition across r²SCAN+rVV10's least direct gap, at the zone-boundary point k = (0.5, 0, 0.5), is forbidden or nearly so: its Kane energy 2|p|²/m is under 0.01 eV. The first transition at that point whose mean Kane energy is 1 eV or more lies 2.44 eV higher.", "Some polarisation reaches 1 per μm at 3.63 eV, and at 3.84 eV all of them do, a spread of 0.21 eV. The first polarisation lies at 43° from c and the last at 17° from b, 88° apart.", "Up to 11 eV, the mean ε₂, smoothed by 0.1 eV, has peaks of 0.29 at 4.4 eV, 3.9 at 5.8 eV, 4.7 at 6.6 eV and 4.0 at 7.1 eV.", "Spin–orbit coupling, which is left out, narrows the least direct gap by 0.30 eV, and may move the onsets by as much.", "The remaining notes are on the crystal's structure and ground state.", "Its volume ends 5% smaller than in the measured structure from which it began. The calculation leaves out thermal and zero-point expansion."]}, "run_times": {"this_property": ["HSE06 single point with band energies (37 atoms, 24 k-points, bands at 4 k-points): 20 s on 16 vCPUs (AMD EPYC).", "r²SCAN+rVV10 single point with independent-particle optics (37 atoms, 45 k-points, 171 bands, k·p interpolation between the k-points): 30 s on 16 vCPUs (AMD EPYC).", "r²SCAN+rVV10 single point with independent-particle optics (37 atoms, 45 k-points, 1 k-point for the optics, 55 empty bands): 17 s on 16 vCPUs (AMD EPYC).", "Together these used 18 vCPU-minutes."]}}